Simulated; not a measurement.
{"formula": "Cu2ZnGeSe4", "space_group": "I-42m", "property": "vacancy", "of": {"defect": "Cu vacancy", "charge": 0}, "method": {"name": "r²SCAN supercell, relaxed in a fixed cell", "program": "dft", "known_error": "In 25 pure metals the vacancy's energy was 0.3 eV from the measured one on average and up to 1.1 eV off, and five vacancies other than O's in compounds with a gap were 0.2 to 1.1 eV too low; no alloy or metallic compound was checked, and of magnetic compounds only two oxides, whose O vacancies were 0.3 and 0.9 eV too high."}, "notes": ["It is in a supercell of 48 atoms that repeats every 10.4 Å.", "In the compound the chemical potential of Cu is at most its element's, and wherever it is lower, the vacancy costs less by as much.", "This functional tends to spread holes that may really be localised, with a distortion and a deep level, and no starting structure was made to localise a single one.", "Only the neutral defect was calculated, though in a crystal with a gap a charged one may cost less.", "The remaining notes are on the crystal's structure and ground state.", "Another structure of this formula, one from our own calculations in space group I-4, lies 5 meV per atom below the crystal.", "r²SCAN puts Cu's and Ag's filled d levels too high, so such a compound's gap is typically 0.6 to 1.1 eV too narrow, and can close."], "caution": "Some of these results are doubtful; see the notes after them.", "values": {"formation_energy_with_its_atom_put_in_its_element_eV": 0.11, "the_same_with_no_atom_moved_eV": 0.38, "element_as": "fcc Cu (space group Fm-3m)", "change_of_net_moment_muB": null}, "structure": {"cell": {"a": 5.58, "c": 11.187}, "sites": [["Cu", "4d", 0, 0.5, 0.25], ["Zn", "2a", 0, 0, 0], ["Ge", "2b", 0, 0, 0.5], ["Se", "8i", 0.2451, 0.2451, 0.3709]], "relaxed_in": "r²SCAN", "starting_structure": "a calculated one from the Materials Project"}, "ground_state": {"method": "r²SCAN", "program": "dft", "energy_above_hull_meV_per_atom": 8, "magnetic_order": "none"}, "notes_on_the_results": {"notes": ["Relaxing moves the nearest atoms: 4 Se by 0.11 Å inwards.", "It has no moment in this cell, where both spins share an odd number of electrons equally, though a lone vacancy would have at least one unpaired. The crystal's gap in r²SCAN is 0.09 eV, and the vacancy leaves 1.0 holes in the valence band or near it. Electrons or holes crowd the band of so small a cell, and an estimate of that, 0.26 eV, has been taken off the energy. Even so, the vacancy's energy can lie 0.5 eV from a lone one's.", "A learned potential (PET-OMat) gave DFT its first guess, and found no other low minimum by pushing the atoms around this vacancy. Two further starting structures for DFT had a new bond between two of the vacancy's anions. Those gave no clearly lower form."]}, "run_times": {"this_property": ["The learned potential PET-OMat, relaxations of a supercell with a vacancy (47 atoms, 1 defect position): 30 s on 16 vCPUs (Intel Xeon).", "r²SCAN relaxation in a fixed cell, 4 runs (3×3×3 k-mesh): from 1.9 min (48 atoms, 5 steps) to 2.9 min (47 atoms, 7 steps) on 16 vCPUs (AMD EPYC), summing to 10 min.", "r²SCAN single point, 9 runs: from 45 s (8 atoms, 900 k-points) to 4.8 min (47 atoms, 150 k-points) on 16 vCPUs (AMD EPYC), summing to 20 min.", "r²SCAN single point (8 atoms, 162 k-points): 30 s on 4 vCPUs (AMD EPYC).", "Together these used 8.3 vCPU-hours.", "Its runs, timed or not, include those on the perfect crystal, but not any shared ones behind its element's energy."]}}